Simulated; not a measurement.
{"formula": "CdPt3O6", "space_group": "Cmmm", "property": "lattice thermal conductivity", "of": {"temperature_K": 300}, "method": {"name": "the phonons' Boltzmann equation with three-phonon, four-phonon and isotope scattering, and wave-like tunnelling between branches, on forces from r²SCAN", "program": "The DFT code, phono3py 4.13 and FourPhonon 1.3, with our own scripts for the force constants", "known_error": "In our test of r²SCAN near 300 K on 44 crystals that are bonded in three dimensions, it lay typically 13% above single crystals' measured values and 50% above polycrystals', and one in ten was off by a factor of 2."}, "notes": ["The conductivity is a mean over directions, for the perfect lattice as it is at 0 K, whether or not that survives to this temperature.", "The force constants were fitted to the forces in 128 randomly displaced supercells, with Born charges found by perturbation theory with r²SCAN.", "The strongest bonds set the cubic forces' share, which says little of a loosely held atom.", "The carriers' medians are weighted by the heat that each mode carries, and that of the free path needn't be the product of the other two. These medians follow whichever modes still carry the heat, so more scattering can raise them.", "Branches are counted from the lowest at each wavevector.", "The phonons' mesh has 910 wavevectors, and a listed mode's share of the heat is that of all its equivalent wavevectors together. The modes nearest Γ also stand for the longer waves that the mesh misses, so their shares, and those of the lowest frequencies, depend on the mesh.", "The grains' walls are taken to scatter every phonon. The values by axis within one grain include tunnelling.", "The crystal is taken as perfectly ordered, and any mixing of its elements on one kind of site, as in a solid solution, would usually lower the conductivity, and greatly if their masses differ widely.", "An element's sites are numbered in the order in which the structure lists them.", "Wavevectors q are in the reciprocal axes of the conventional cell. After ≡ comes the shortest equivalent one.", "The values leave out spin–orbit coupling.", "The remaining notes are on the crystal's structure and ground state.", "The gap of an oxide of Zn, Cd, In or tetravalent Sn in r²SCAN is often half the real one."], "structure": {"cell": {"a": 7.224, "b": 10.195, "c": 3.188}, "sites": [["Cd", "2a", 0, 0, 0], ["Pt", "2b", 0.5, 0, 0], ["Pt", "4f", 0.25, 0.25, 0.5], ["O", "4j", 0, 0.1624, 0.5], ["O", "8p", 0.2061, 0.3705, 0]], "relaxed_in": "r²SCAN", "starting_structure": "a calculated one from the Materials Project"}, "values": {"conductivity_W_per_m_K": 42, "conductivity_by_axis_W_per_m_K": {"a": 40, "b": 34, "c": 52}, "isotopically_pure_conductivity_W_per_m_K": 43, "conductivity_in_100_nm_grains_W_per_m_K": 17, "conductivity_by_axis_within_one_100_nm_grain_W_per_m_K": {"a": 15, "b": 14, "c": 24}, "frequency_below_which_heat_is_carried_in_100_nm_grains_cm-1": {"50%": 115, "90%": 239}, "percent_of_heat_by_the_lowest_three_branches_in_100_nm_grains": 48, "lattice_thermal_diffusivity_mm2_per_s": 16, "isochoric_heat_capacity_MJ_per_m3_K": 2.61, "heat_carriers": {"median_free_path_nm": 180, "median_speed_km_per_s": 2.7, "median_lifetime_ps": 57, "percent_of_heat_capacity_that_carries_half_the_heat": 1.4}, "frequency_below_which_heat_is_carried_cm-1": {"50%": 64, "90%": 180}, "percent_of_heat_by_frequency_cm-1": {"0 to 25": 11, "25 to 50": 25, "50 to 75": 21, "75 to 100": 12, "100 to 125": 7, "125 to 150": 8, "150 to 175": 6, "175 to 200": 3, "200 to 225": 2, "225 to 250": 1, "over 250": 4}, "percent_of_heat_by_branch": {"1": 28, "2": 24, "3": 21, "4": 3, "5": 3, "6": 3, "7 to 30": 19}, "modes_that_carry_the_most_heat": [{"branch": 1, "at": "q = (1/7, 0, 0)", "equivalent_wavevectors": 2, "frequency_cm-1": 16, "speed_km_per_s": 2.4, "lifetime_ps": 2100, "percent_of_heat": 3.7}, {"branch": 2, "at": "q = (0, 0, 1/13)", "equivalent_wavevectors": 2, "frequency_cm-1": 18, "speed_km_per_s": 2.3, "lifetime_ps": 1400, "percent_of_heat": 3.1}, {"branch": 3, "at": "q = (0, 0, 1/13)", "equivalent_wavevectors": 2, "frequency_cm-1": 41, "speed_km_per_s": 4.9, "lifetime_ps": 270, "percent_of_heat": 2.6}, {"branch": 1, "at": "q = (1/7, 1/5, 1/13)", "equivalent_wavevectors": 8, "frequency_cm-1": 31, "speed_km_per_s": 2.7, "lifetime_ps": 280, "percent_of_heat": 2.2}, {"branch": 3, "at": "q = (1/7, 1/5, 1/13)", "equivalent_wavevectors": 8, "frequency_cm-1": 64, "speed_km_per_s": 5.2, "lifetime_ps": 64, "percent_of_heat": 1.9}, {"branch": 3, "at": "q = (0, 1/5, 0)", "equivalent_wavevectors": 2, "frequency_cm-1": 37, "speed_km_per_s": 5.5, "lifetime_ps": 190, "percent_of_heat": 1.9}, {"branch": 3, "at": "q = (1/7, 0, 1/13)", "equivalent_wavevectors": 4, "frequency_cm-1": 52, "speed_km_per_s": 4.9, "lifetime_ps": 120, "percent_of_heat": 1.8}, {"branch": 1, "at": "q = (1/7, 1/5, 0)", "equivalent_wavevectors": 4, "frequency_cm-1": 20, "speed_km_per_s": 2.3, "lifetime_ps": 580, "percent_of_heat": 1.7}], "heat_capacity_weighted_anharmonic_linewidth_percent_of_frequency": 0.47, "cubic_forces_at_classical_thermal_displacements_percent_of_harmonic": 12, "four_phonon_percent_of_heat_carrying_phonons_scattering": 5, "tunnelling_percent_of_conductivity": 0}, "ground_state": {"method": "r²SCAN", "program": "dft", "energy_above_hull_meV_per_atom": 0, "magnetic_order": "none"}, "notes_on_the_results": {"notes": ["The conductivity would be 6% higher without four-phonon scattering, and 1% lower in the relaxation-time approximation.", "Our own correction for the longest sound waves, which phono3py's mesh samples poorly, gives 12% of the conductivity.", "By the fitted force constants, the lowest optical mode at Γ is 105 cm⁻¹, moving the atoms mostly along a, with 73% of its kinetic energy on Cd and 25% on Pt (23% on Pt2); and the lowest mode of the waves that double the cell, at the zone-boundary point q = (1, 0, 0) ≡ (0, 1, 0), is 58 cm⁻¹, moving the atoms mostly along c, with 85% of its kinetic energy on Pt (85% on Pt2) and 15% on O (12% on O2). A mode can be low because its atoms are heavy, so these shares needn't show which atom is held most loosely.", "A separate calculation of its harmonic spectrum, by frozen waves, found no imaginary mode at its own wavevectors."]}, "run_times": {"this_property": ["Drawing of randomly displaced supercells: 1 s on 4 vCPUs (Intel Xeon).", "r²SCAN single point, 116 runs: from 22 s (30 atoms, 48 k-points) to 12 min (50 atoms, 80 k-points) on 4 vCPUs, summing to 3.0 h.", "r²SCAN single point, 14 runs: from 13 s (40 atoms, 32 k-points) to 34 s (50 atoms, 48 k-points) on 16 vCPUs, summing to 5.4 min.", "r²SCAN single point, 2 runs (50 atoms): 4 s (36 k-points) and 4 s (48 k-points) on one H100 GPU.", "r²SCAN DFPT permittivity and Born charges with their ground state (10 atoms, 300 k-points, 684-point k-mesh for the density and further k-points of its own for the field's response): 96 s on 4 vCPUs (AMD EPYC 9R45).", "phono3py and FourPhonon, phonon Boltzmann transport with three-phonon scattering and randomly sampled four-phonon processes, after a fit of force constants to given forces (10 atoms, 910 three-phonon q-points): 3.3 min on 16 vCPUs (AMD EPYC).", "Together these used 15 vCPU-hours and 8 s of an H100."]}}